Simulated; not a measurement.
{"fragment": "CH3C(O)CC(CH3)O", "formula": "C5H6O2", "face": "RuAl(100)", "about": "Part of a network of reactions for the thermal atomic layer deposition of RuAl on itself. The slab was cut from the crystal at rev-vdW-DF2's lattice (a = 2.993 Å), and is 8.8 Å thick, with its lowest 57% of atoms held and Al outermost. In rev-vdW-DF2 it had the lowest surface energy of 8 endings of 5 low-index faces that aren't polar, each in its smallest cell, at chemical potentials midway between those of the film's equilibria with its two neighbouring solids. In rev-vdW-DF2's tests of this slab with Cl, CO and an adatom, a finer k-mesh than the energies' moved an energy of adsorption by up to 0.02 eV (0.9%), a wider cell (where the site was the same) by 0.02 eV (0.9%), and more held layers by 0.02 eV (1.2%), where the percentages are of those energies' mean size.", "method": "Plane-wave PAW DFT. rev-vdW-DF2 made the structures and vibrations, from starts that learned potentials proposed, and r²SCAN+rVV10, optB88-vdW and RPBE are single points on those structures. optB88-vdW is close kin to rev-vdW-DF2, so their agreement shows little, and RPBE has no dispersion, so it binds large fragments too weakly. A star marks what is adsorbed. Each fragment is alone in its cell on a clean face, where a film that grows is crowded and rough. Energies are electronic, with no zero-point energy unless they say so. The slab is Al48Ru36, with its lowest 48 atoms held, in a cell of 1.07 nm² by 27.5 Å, with a dipole correction. Its k-mesh is 2×2 shifted for structures and 3×3 for energies, which are extrapolated from a Gaussian smearing of 0.2 eV. Each energy had a search for lower electronic states. rev-vdW-DF2's also tested for a magnet, and the other methods have spin only where it found one. Free molecules and solids were relaxed in rev-vdW-DF2 too, in cells and meshes of their own, and each method has one cutoff for them and the slab. Atoms count as bonded within 1.22 times the sum of their covalent radii plus 0.1 Å, and hollows of different stacking aren't told apart. Wavenumbers are with the slab held still, so by the reduced mass the stretch of a bond to one of its atoms is too low, by up to about half where that atom is much the lighter.", "search": "The learned potential PET-MAD relaxed 112 starts, which were made by docking it at random sites. It then tried 96 changes to the lowest. Another learned potential relaxed 144 more starts. DFT relaxed 2 of the proposed structures.", "known_errors": ["Against 9 binding energies of H, O and small molecules on Ru, Rh and Ir, derived from measurements, the mean absolute error was 0.33 eV (29% of the mean size) in rev-vdW-DF2, 0.49 (43%) in r²SCAN+rVV10, 0.33 (29%) in optB88-vdW and 0.29 (25%) in RPBE. In rev-vdW-DF2, all of them were too strong. RPBE's error is mostly that of NH₃ and two alkanes, which it binds too weakly or not at all. In rev-vdW-DF2, 7 differences between them of over 0.2 eV (0.61 on average) were 25% off, and 100% had the right sign. So rev-vdW-DF2 missed our pass mark (0.2 eV and 25%, with differences under 50% off and 85% right in sign). Trends between faces are barely tested. No measured case had a halogen, a precursor or a large ligand, or was on Mo or a compound.", "A random 75 early fragments were searched again, about three times as hard and from another seed. In rev-vdW-DF2 that found a state over 0.1 eV lower (3% of a mean formation energy) in 6 of them, by at most 0.8 eV. The larger ones among them had had about 50 to 65 starts on PET-MAD, where later ones have 112."], "first_starts_that_became_something_else_on_PET-MAD": {"CH3CCC(CH3)O* + O*": 2}, "formation_energy_eV": {"reaction": "5 CH4(g) + 2 H2O(g) → CH3C(O)CC(CH3)O* + 9 H2(g)", "rev-vdW-DF2": 3.02, "r²SCAN+rVV10": 3.8, "optB88-vdW": 2.69, "RPBE": 4.67, "range": "1.98 eV, 56% of their mean size (1.11 eV without RPBE)", "signs": "agree"}, "in_rev-vdW-DF2": {"bonded": "O to 1 Al (×2); C to 1 Al", "bonds_to_the_slab_Å": {"O6–Al(s)": [1.87], "C7–Al(s)": [1.99], "O13–Al(s)": [1.87]}, "own_bonds_Å": {"C1–C5": 1.51, "C5–O6": 1.31, "C5–C7": 1.41, "C7–C8": 1.41, "C8–C9": 1.51, "C8–O13": 1.31}, "bader_charge_e": -1.81, "bader_charges_e": {"C1": 0.01, "C5": 0.68, "O6": -1.34, "C7": -0.62, "C8": 0.68, "C9": 0.01, "O13": -1.34}, "work_function_eV": {"clean": 3.36, "with_it": 3.21}, "largest_move_of_a_slab_atom_Å": 0.26, "structure_Å": "C1 0.00 0.00 4.08; H2 0.31 0.92 4.59; H3 0.30 -0.88 4.68; H4 -1.10 -0.02 4.02; C5 0.55 -0.12 2.68; O6 0.01 -1.12 2.02; C7 1.42 0.80 2.07; C8 2.28 1.72 2.68; C9 2.83 1.60 4.08; H10 3.93 1.63 4.02; H11 2.53 2.48 4.68; H12 2.52 0.68 4.59; O13 2.82 2.72 2.02; Al(s) -0.18 -1.59 0.23; Al(s) 1.42 0.80 0.08; Al(s) 3.01 3.19 0.23"}, "run_times": ["a search for a fragment's poses with the learned potential PET-MAD (97 atoms): 675 s on 16 vCPUs (AMD EPYC).", "relaxations with a learned potential, and not DFT (97 atoms): 38 s on one shared H100.", "rev-vdW-DF2 relaxation of a slab, 3 runs (84 to 97 atoms): 28 to 229 s each on 16 vCPUs (AMD EPYC).", "rev-vdW-DF2 single point on a slab, with a search for lower electronic states, 3 runs (84 to 97 atoms): 16 to 400 s each on 16 vCPUs (AMD EPYC).", "r²SCAN+rVV10 single point on a slab, with a search for lower electronic states, 2 runs (84 to 97 atoms): 105 to 204 s each on 16 vCPUs (AMD EPYC).", "optB88-vdW single point on a slab, with a search for lower electronic states, 2 runs (84 to 97 atoms): 30 to 58 s each on 16 vCPUs (AMD EPYC).", "RPBE single point on a slab, with a search for lower electronic states, 2 runs (84 to 97 atoms): 25 to 41 s each on 16 vCPUs (AMD EPYC).", "rev-vdW-DF2 force constants of an adsorbate by finite differences in the DFT code, 3 runs (97 atoms): 395 to 542 s each on 16 vCPUs (AMD EPYC)."]}